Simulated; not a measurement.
{"material": "Ge/Si₀.₁₈₇₅Ge₀.₈₁₂₅ on Si₀.₁₈₇₅Ge₀.₈₁₂₅(001)", "family": "junctions of silicon, germanium and tin", "design": {"substrate": "Si0.1875Ge0.8125", "face": "001", "first": "Ge", "second": "Si0.1875Ge0.8125"}, "junction": "Ge/Si₀.₁₈₇₅Ge₀.₈₁₂₅ on Si₀.₁₈₇₅Ge₀.₈₁₂₅(001)", "substrate": "Si0.1875Ge0.8125", "face": "001", "method": "VASP. Each layer is strained to the substrate's lattice and relaxed in r²SCAN+rVV10. Its band edges are HSE06's, plus the shift that spin–orbit coupling gives the valence edge in r²SCAN. A superlattice of the two, relaxed in r²SCAN, lines them up. An alloy's conduction edge is the centre of its lowest unfolded valley. Its valence edge comes from the centre of its cell's three top levels, split again by the standard three-band formula, with its parents' calculated splitting under this strain and the cell's own strength of spin–orbit coupling.", "check_against_measurements": {"summary": "Against 19 measured junctions on (001), the barrier for holes missed by 0.10 eV on average, which passed narrowly. Most were measured by only one laboratory each, 17 have pure silicon as one side, and only three differ in tin, by up to 10%. The four barriers for electrons all join silicon to alloys with at most 35% germanium, so those in germanium-rich or tin alloys are unchecked, as are junctions of germanium with its tin alloys, the (110) face and the gaps.", "properties": {"barrier for holes": {"bar": "met", "least_change_taken_as_resolved": "0.2 eV"}, "barrier for electrons": {"bar": "missed, with only four measured junctions against the six needed, though those were 0.05 eV off on average", "least_change_taken_as_resolved": "0.2 eV"}}}, "limits": "The atoms are at rest and the interfaces abrupt. Each layer is taken as coherent and uniform, whether or not it could be grown so. This method's gaps are mostly too small, by up to about 0.3 eV in cubic III–V compounds, 0.5 in cubic II–VI ones and 0.9 in ZnO, so it can close a narrow gap that is really open. Against the centre of the top levels in cells of 256 atoms, in r²SCAN without spin–orbit coupling, an alloy's valence edge was mostly within 0.04 eV, but up to 0.12 too low in alloys of very unlike anions, whose highest, partly localised level lay up to 0.18 above it. The small cell also mixes the valleys, so the conduction edge can lie 0.3 eV above the cell's lowest level, and is then uncertain by about 0.1.", "definition": "A barrier is the step in energy that a carrier meets in passing from the first layer into the second, as the mean of the superlattice's two interfaces. For electrons it is the second layer's conduction edge less the first's, and for holes the first layer's valence edge less the second's.", "barriers_eV": {"HSE06": {"electrons": 0.023, "holes": 0.179}, "HSE06 with spin–orbit coupling": {"electrons": 0.023, "holes": 0.193}}, "alignment_as_calculated": "of type I, with both carriers in the first layer, though its smaller barrier is near enough to zero for the method's error to change the type", "first_layer": {"material": "Ge", "cell": "four atoms", "unstrained_a_by_Vegards_law_A": 5.65, "mean_strain_in_plane_percent": -0.73, "strain_along_growth_axis_percent": 0.56, "mean_tensile_stress_in_plane_GPa": -1.1, "mean_bond_lengths_A": {"Ge–Ge": 2.439}, "band_gap_eV": {"HSE06": 0.806, "HSE06 with spin–orbit coupling": 0.71}, "HSE06_valleys_above_conduction_edge_eV": {"L": [0.0, 0.0, 0.0, 0.0], "Γ": [0.15], "Δ": [0.15, 0.15, 0.28], "X": [0.36, 0.36, 0.47]}, "r2SCAN_splitting_of_top_two_valence_bands_eV": 0.062, "structure_before_relaxing": {"cell_A": [[3.966, 0.0, 0.0], [0.0, 3.966, 0.0], [0.0, 0.0, 5.689]], "symbols": ["Ge", "Ge", "Ge", "Ge"], "positions_A": [[0.0, 0.0, 0.711], [1.983, 0.0, 2.133], [1.983, 1.983, 3.556], [0.0, 1.983, 4.978]]}, "structure_after_relaxing": {"cell_A": [[3.966, 0.0, 0.0], [0.0, 3.966, 0.0], [0.0, 0.0, 5.681]], "symbols": ["Ge", "Ge", "Ge", "Ge"], "positions_A": [[0.0, -0.0, 0.71], [1.983, 0.0, 2.131], [1.983, 1.983, 3.551], [0.0, 1.983, 4.971]]}}, "second_layer": {"material": "Si0.1875Ge0.8125", "cell": "one special quasirandom structure of 32 atoms", "unstrained_a_by_Vegards_law_A": 5.609, "mean_strain_in_plane_percent": 0.0, "strain_along_growth_axis_percent": -0.16, "mean_tensile_stress_in_plane_GPa": 0.1, "mean_bond_lengths_A": {"Ge–Ge": 2.442, "Si–Ge": 2.404, "Si–Si": 2.364}, "band_gap_eV": {"HSE06": 1.008, "HSE06 with spin–orbit coupling": 0.926}, "HSE06_valleys_above_conduction_edge_eV": {"Δ": [0.04, 0.04, 0.0], "L": [0.02, 0.03, 0.04, 0.03], "X": [0.16, 0.15, 0.12], "Γ": [0.48]}, "splitting_of_top_two_valence_bands_from_its_parents_under_this_strain_eV": 0.0, "small_cells_own_highest_level_above_the_valence_edge_eV": 0.002, "structure_before_relaxing": {"cell_A": [[7.932, 0.0, 0.0], [0.0, 7.932, 0.0], [0.0, 0.0, 11.218]], "symbols": ["Ge", "Ge", "Si", "Ge", "Si", "Ge", "Ge", "Ge", "Ge", "Ge", "Ge", "Ge", "Si", "Ge", "Ge", "Ge", "Ge", "Si", "Ge", "Ge", "Ge", "Ge", "Ge", "Ge", "Ge", "Ge", "Si", "Ge", "Ge", "Si", "Ge", "Ge"], "positions_A": [[0.0, 0.0, 0.701], [1.983, 0.0, 2.103], [1.983, 1.983, 3.506], [0.0, 1.983, 4.908], [0.0, 0.0, 6.31], [1.983, 0.0, 7.712], [1.983, 1.983, 9.115], [0.0, 1.983, 10.517], [0.0, 3.966, 0.701], [1.983, 3.966, 2.103], [1.983, 5.949, 3.506], [0.0, 5.949, 4.908], [0.0, 3.966, 6.31], [1.983, 3.966, 7.712], [1.983, 5.949, 9.115], [0.0, 5.949, 10.517], [3.966, 0.0, 0.701], [5.949, 0.0, 2.103], [5.949, 1.983, 3.506], [3.966, 1.983, 4.908], [3.966, 0.0, 6.31], [5.949, 0.0, 7.712], [5.949, 1.983, 9.115], [3.966, 1.983, 10.517], [3.966, 3.966, 0.701], [5.949, 3.966, 2.103], [5.949, 5.949, 3.506], [3.966, 5.949, 4.908], [3.966, 3.966, 6.31], [5.949, 3.966, 7.712], [5.949, 5.949, 9.115], [3.966, 5.949, 10.517]]}, "structure_after_relaxing": {"cell_A": [[7.932, 0.0, 0.0], [0.0, 7.932, 0.0], [0.0, 0.0, 11.2]], "symbols": ["Ge", "Ge", "Si", "Ge", "Si", "Ge", "Ge", "Ge", "Ge", "Ge", "Ge", "Ge", "Si", "Ge", "Ge", "Ge", "Ge", "Si", "Ge", "Ge", "Ge", "Ge", "Ge", "Ge", "Ge", "Ge", "Si", "Ge", "Ge", "Si", "Ge", "Ge"], "positions_A": [[-0.031, -0.001, 0.73], [1.979, 0.026, 2.129], [1.974, 1.986, 3.519], [0.019, 1.984, 4.923], [-0.001, 0.001, 6.287], [1.955, -0.004, 7.671], [1.975, 1.979, 9.095], [-0.014, 1.981, 10.506], [-0.001, 3.965, 0.712], [1.979, 3.939, 2.129], [1.973, 5.945, 3.519], [-0.035, 5.95, 4.923], [-0.029, 3.967, 6.303], [1.956, 3.971, 7.673], [1.976, 5.953, 9.095], [-0.004, 5.949, 10.506], [3.998, -0.001, 0.729], [5.953, -0.025, 2.129], [5.958, 1.957, 3.491], [3.947, 1.985, 4.876], [3.966, 0.001, 6.287], [5.977, 0.005, 7.67], [5.958, 2.011, 9.064], [3.98, 1.981, 10.494], [3.967, 3.965, 0.712], [5.954, 3.993, 2.129], [5.958, 5.975, 3.492], [4.0, 5.95, 4.876], [3.997, 3.967, 6.303], [5.976, 3.962, 7.67], [5.959, 5.923, 9.064], [3.972, 5.949, 10.493]]}}, "superlattice_before_relaxing": {"cell_A": [[7.932, 0.0, 0.0], [0.0, 7.932, 0.0], [0.0, 0.0, 33.844]], "symbols": ["Ge", "Ge", "Ge", "Ge", "Ge", "Ge", "Ge", "Ge", "Ge", "Ge", "Ge", "Ge", "Ge", "Ge", "Ge", "Ge", "Ge", "Ge", "Ge", "Ge", "Ge", "Ge", "Ge", "Ge", "Ge", "Ge", "Ge", "Ge", "Ge", "Ge", "Ge", "Ge", "Ge", "Ge", "Ge", "Ge", "Ge", "Ge", "Ge", "Ge", "Ge", "Ge", "Ge", "Ge", "Ge", "Ge", "Ge", "Ge", "Ge", "Ge", "Si", "Ge", "Si", "Ge", "Ge", "Ge", "Ge", "Ge", "Ge", "Ge", "Si", "Ge", "Ge", "Ge", "Ge", "Si", "Ge", "Ge", "Ge", "Ge", "Ge", "Ge", "Ge", "Ge", "Si", "Ge", "Ge", "Si", "Ge", "Ge", "Ge", "Ge", "Si", "Ge", "Ge", "Ge", "Ge", "Ge", "Ge", "Si", "Ge", "Ge", "Ge", "Ge", "Si", "Ge"], "positions_A": [[0.0, 0.0, 0.71], [1.983, 0.0, 2.131], [1.983, 1.983, 3.551], [0.0, 1.983, 4.971], [0.0, 0.0, 6.392], [1.983, 0.0, 7.812], [1.983, 1.983, 9.232], [0.0, 1.983, 10.653], [0.0, 0.0, 12.073], [1.983, 0.0, 13.493], [1.983, 1.983, 14.914], [0.0, 1.983, 16.334], [0.0, 3.966, 0.71], [1.983, 3.966, 2.131], [1.983, 5.949, 3.551], [0.0, 5.949, 4.971], [0.0, 3.966, 6.392], [1.983, 3.966, 7.812], [1.983, 5.949, 9.232], [0.0, 5.949, 10.653], [0.0, 3.966, 12.073], [1.983, 3.966, 13.493], [1.983, 5.949, 14.914], [0.0, 5.949, 16.334], [3.966, 0.0, 0.71], [5.949, 0.0, 2.131], [5.949, 1.983, 3.551], [3.966, 1.983, 4.971], [3.966, 0.0, 6.392], [5.949, 0.0, 7.812], [5.949, 1.983, 9.232], [3.966, 1.983, 10.653], [3.966, 0.0, 12.073], [5.949, 0.0, 13.493], [5.949, 1.983, 14.914], [3.966, 1.983, 16.334], [3.966, 3.966, 0.71], [5.949, 3.966, 2.131], [5.949, 5.949, 3.551], [3.966, 5.949, 4.971], [3.966, 3.966, 6.392], [5.949, 3.966, 7.812], [5.949, 5.949, 9.232], [3.966, 5.949, 10.653], [3.966, 3.966, 12.073], [5.949, 3.966, 13.493], [5.949, 5.949, 14.914], [3.966, 5.949, 16.334], [7.901, 7.931, 17.774], [1.979, 0.026, 19.173], [1.974, 1.986, 20.563], [0.019, 1.984, 21.967], [7.931, 0.001, 23.331], [1.955, 7.928, 24.715], [1.975, 1.979, 26.139], [7.919, 1.981, 27.551], [7.931, 3.965, 17.756], [1.979, 3.939, 19.173], [1.973, 5.945, 20.563], [7.897, 5.95, 21.968], [7.904, 3.967, 23.347], [1.956, 3.971, 24.717], [1.976, 5.953, 26.139], [7.928, 5.949, 27.55], [3.998, 7.931, 17.773], [5.953, 7.907, 19.173], [5.958, 1.957, 20.535], [3.947, 1.985, 21.92], [3.966, 0.001, 23.331], [5.977, 0.005, 24.715], [5.958, 2.011, 26.108], [3.98, 1.981, 27.538], [3.967, 3.965, 17.756], [5.954, 3.993, 19.173], [5.958, 5.975, 20.536], [4.0, 5.95, 21.92], [3.997, 3.967, 23.347], [5.976, 3.962, 24.715], [5.959, 5.923, 26.108], [3.972, 5.949, 27.538], [7.901, 7.931, 28.974], [1.979, 0.026, 30.373], [1.974, 1.986, 31.763], [0.019, 1.984, 33.167], [7.931, 3.965, 28.956], [1.979, 3.939, 30.373], [1.973, 5.945, 31.763], [7.897, 5.95, 33.167], [3.998, 7.931, 28.973], [5.953, 7.907, 30.373], [5.958, 1.957, 31.735], [3.947, 1.985, 33.12], [3.967, 3.965, 28.956], [5.954, 3.993, 30.373], [5.958, 5.975, 31.736], [4.0, 5.95, 33.12]]}, "superlattice_after_relaxing": {"cell_A": [[7.932, 0.0, 0.0], [0.0, 7.932, 0.0], [0.0, 0.0, 33.844]], "symbols": ["Ge", "Ge", "Ge", "Ge", "Ge", "Ge", "Ge", "Ge", "Ge", "Ge", "Ge", "Ge", "Ge", "Ge", "Ge", "Ge", "Ge", "Ge", "Ge", "Ge", "Ge", "Ge", "Ge", "Ge", "Ge", "Ge", "Ge", "Ge", "Ge", "Ge", "Ge", "Ge", "Ge", "Ge", "Ge", "Ge", "Ge", "Ge", "Ge", "Ge", "Ge", "Ge", "Ge", "Ge", "Ge", "Ge", "Ge", "Ge", "Ge", "Ge", "Si", "Ge", "Si", "Ge", "Ge", "Ge", "Ge", "Ge", "Ge", "Ge", "Si", "Ge", "Ge", "Ge", "Ge", "Si", "Ge", "Ge", "Ge", "Ge", "Ge", "Ge", "Ge", "Ge", "Si", "Ge", "Ge", "Si", "Ge", "Ge", "Ge", "Ge", "Si", "Ge", "Ge", "Ge", "Ge", "Ge", "Ge", "Si", "Ge", "Ge", "Ge", "Ge", "Si", "Ge"], "positions_A": [[0.0, 0.001, 0.72], [1.985, -0.005, 2.136], [1.983, 1.985, 3.548], [0.002, 1.984, 4.974], [0.001, 0.0, 6.394], [1.983, -0.0, 7.815], [1.983, 1.983, 9.235], [0.0, 1.984, 10.657], [-0.0, -0.0, 12.077], [1.984, 0.001, 13.496], [1.985, 1.976, 14.929], [-0.01, 1.976, 16.337], [-0.006, 3.967, 0.71], [1.985, 3.972, 2.126], [1.983, 5.948, 3.557], [-0.001, 5.948, 4.974], [0.0, 3.966, 6.395], [1.983, 3.967, 7.815], [1.983, 5.949, 9.235], [0.001, 5.948, 10.657], [0.001, 3.966, 12.081], [1.984, 3.964, 13.507], [1.985, 5.956, 14.921], [0.002, 5.955, 16.337], [3.966, 0.001, 0.717], [5.947, 0.006, 2.137], [5.949, 1.984, 3.56], [3.964, 1.984, 4.974], [3.965, 0.0, 6.394], [5.949, 0.0, 7.815], [5.949, 1.984, 9.236], [3.966, 1.984, 10.656], [3.966, -0.0, 12.075], [5.948, -0.002, 13.496], [5.947, 1.982, 14.913], [3.975, 1.976, 16.345], [3.972, 3.967, 0.707], [5.947, 3.961, 2.135], [5.949, 5.949, 3.551], [3.967, 5.948, 4.974], [3.966, 3.966, 6.396], [5.949, 3.966, 7.815], [5.949, 5.949, 9.236], [3.965, 5.948, 10.656], [3.965, 3.966, 12.079], [5.948, 3.967, 13.498], [5.948, 5.95, 14.921], [3.964, 5.955, 16.345], [7.906, 7.931, 17.77], [1.975, 0.027, 19.179], [1.972, 1.988, 20.562], [0.018, 1.985, 21.966], [7.931, 0.001, 23.327], [1.954, 7.928, 24.711], [1.974, 1.979, 26.135], [7.918, 1.982, 27.549], [7.932, 3.965, 17.741], [1.975, 3.938, 19.168], [1.971, 5.943, 20.562], [7.896, 5.949, 21.966], [7.902, 3.967, 23.345], [1.955, 3.971, 24.713], [1.975, 5.953, 26.135], [7.927, 5.949, 27.549], [3.991, 7.931, 17.783], [5.956, 7.906, 19.168], [5.96, 1.956, 20.53], [3.947, 1.986, 21.915], [3.966, 0.001, 23.325], [5.978, 0.005, 24.71], [5.959, 2.012, 26.103], [3.981, 1.982, 27.531], [3.966, 3.965, 17.755], [5.956, 3.993, 19.166], [5.96, 5.975, 20.531], [4.001, 5.949, 21.915], [3.998, 3.967, 23.344], [5.977, 3.962, 24.71], [5.96, 5.922, 26.103], [3.973, 5.948, 27.531], [7.899, 7.931, 28.972], [1.984, 0.026, 30.36], [1.985, 1.98, 31.752], [0.024, 1.979, 33.135], [7.932, 3.965, 28.958], [1.984, 3.938, 30.371], [1.983, 5.952, 31.753], [7.901, 5.956, 33.136], [4.0, 7.931, 28.962], [5.948, 7.907, 30.369], [5.949, 1.955, 31.733], [3.944, 1.978, 33.134], [3.967, 3.965, 28.949], [5.949, 3.993, 30.372], [5.947, 5.977, 31.734], [3.997, 5.956, 33.134]]}, "run_times": ["r²SCAN+rVV10 relaxation of a strained layer in VASP, 2 runs (4 to 32 atoms): 134 to 3,062 s each on 16 vCPUs (AMD EPYC).", "r²SCAN and HSE06 levels of a strained layer in VASP, 2 runs (4 to 32 atoms): 226 to 1,798 s each on 16 vCPUs (AMD EPYC).", "r²SCAN levels of a strained layer, without and with spin–orbit coupling, in VASP, 2 runs (4 to 32 atoms): 65 to 599 s each on 16 vCPUs (AMD EPYC).", "r²SCAN relaxation of the superlattice in VASP (96 atoms): 1,309 s on 60 vCPUs (AMD EPYC)."]}